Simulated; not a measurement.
{"formula": "Sc3MgS", "space_group": "Pm-3m", "property": "relaxed structure and formation energy", "method": {"name": "r²SCAN", "program": "dft", "known_error": "On compounds other than oxides and halides in our tests, it missed measured formation enthalpies by 0.06 eV per atom and volumes by 1.6% on average. Its competing phases and elements may have used any of our builds. Put on one zero, their energies agreed within 0.13 meV per atom in nine of ten, but about one magnetic run in fifty ended in another state."}, "notes": ["A learned potential took the relaxation's first steps, and DFT finished it. No distortion of lower symmetry was looked for, except any that an order of spins or orbitals brings, so the crystal may be unstable against one.", "The hull is built from a list of measured and predicted phases of these elements, in the same method. Most of those were relaxed by a learned potential and then loosely by DFT, which in a few left the potential's cell as it was.", "In our tests the cohesive energies of 22 transition metals missed by 0.4 eV per atom on average, and a compound carries its elements' errors in proportion.", "The states at the Fermi level are averaged over about 0.1 eV.", "The formation energy is relative to hcp Sc (ferromagnetic in r²SCAN, unlike the real metal; the moments lower that metal by about 40 meV per Sc atom), hcp Mg and orthorhombic S₈.", "Our list of phases has no other structure of this formula, so none was compared."], "values": {"formation_energy_eV_per_atom": -0.792, "energy_above_hull_meV_per_atom": 74, "cohesive_energy_eV_per_atom": 4.14, "band_gap_eV": 0.0, "states_at_fermi_level_per_eV_per_atom": 0.59, "unenhanced_sommerfeld_coefficient_mJ_per_K2_per_mol_of_atoms": 1.38, "density_g_per_cm3": 2.75, "volume_Å3_per_atom": 23.11, "magnetic_order": "none", "dimensions_of_bonding": 3, "is_polar": false, "nearest_neighbours_Å": {"Sc–S": 2.44, "Sc–Mg": 3.44}, "neighbours": {"Sc": "2 S at 2.44 Å (180° apart), 8 Sc at 3.44 Å and 4 Mg at 3.44 Å", "Mg": "12 Sc at 3.44 Å [cuboctahedron]", "S": "6 Sc at 2.44 Å [SSc₆ octahedron]"}, "lowest_mixture_of_other_formulas": [{"formula": "Sc4Mg3", "space_group": "I4/mmm", "share_of_atoms": 0.467, "formation_energy_eV_per_atom": -0.036, "structure_is_from": "Alexandria"}, {"formula": "ScS", "space_group": "P6_3/mmc", "share_of_atoms": 0.4, "formation_energy_eV_per_atom": -2.123, "structure_is_by_analogy": true}, {"formula": "Sc", "share_of_atoms": 0.133}], "energy_above_that_mixture_meV_per_atom": 74}, "structure": {"cell": {"a": 4.871}, "sites": [["Sc", "3c", 0, 0.5, 0.5], ["Mg", "1a", 0, 0, 0], ["S", "1b", 0.5, 0.5, 0.5]], "relaxed_in": "r²SCAN", "before_relaxation": {"source": "a calculated one from the Alexandria database", "space_group": "Pm-3m", "cell": {"a": 4.883}, "sites": [["Sc", "3c", 0, 0.5, 0.5], ["Mg", "1a", 0, 0, 0], ["S", "1b", 0.5, 0.5, 0.5]]}}, "notes_on_the_results": {"notes": ["No lower state came from starting with parallel or opposed spins."]}, "run_times": {"relaxation_and_ground_state": ["The learned potential PET-MAD, first guess at the structure, which DFT may not use (5 atoms): 13 s on 4 vCPUs (AMD EPYC).", "r²SCAN single point, 12 runs: from 3 s (5 atoms, 686 k-points) to 15 s (10 atoms, 216 k-points, spin-polarised, light settings) on 4 vCPUs (AMD EPYC), summing to 80 s.", "r²SCAN relaxation (5 atoms, 500 k-points, 4 steps): 6 s on 4 vCPUs (AMD EPYC).", "r²SCAN single point with band energies (5 atoms, 500 k-points, bands at 85 k-points): 4 s on 4 vCPUs (AMD EPYC).", "Together these used 6.9 vCPU-minutes."]}}